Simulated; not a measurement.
{"formula": "Mg2NiZn3", "space_group": "R-3m", "property": "orbital make-up of the electronic states", "method": {"name": "r²SCAN, with Löwdin's projections of the states", "program": "our DFT code", "known_error": "In our tests on 61 crystals, our DFT code and VASP agreed within 0.05 eV on a centre and 1 point on a share nine times in ten, but another choice of orbitals often changes a share by 10 to 60% of itself, and typically moves a centre by 0.1 eV, or by 0.3 for an early metal's d and 0.7 for a metal's p."}, "notes": ["Our DFT code projects the states on free atoms' orbitals, made orthogonal by Löwdin's method, and our own script averages over energy, so counts and shares are approximate.", "A shell's centre is the mean energy of the middle 80% of its filled states, over all its element's atoms, and its marks are the means around their 10% and 90% points. Its count includes its share of the bonds, so a formally empty shell has one too.", "In our tests against measurement (in arXiv:1505.05245 and arXiv:2007.11150), r²SCAN put the d states of Zn and Cd 1.6 to 3.2 eV too high.", "Energies are from the Fermi level, and states are counted down to −12 eV, or −17 for Zn 3d. A shell may have gaps between its marks, so its centre is a mean and needn't be a level. Weight in a distant band can pull a mark far out, and the centre too.", "Densities of states are of both spins, and are converged to about 5%, except beside narrow peaks and in dips. Those at the Fermi level are averaged over about 0.1 eV, so beside a steep edge they take in its tail."], "caution": "Some of these results are doubtful; see the notes after them.", "structure": {"cell": {"a": 5.029, "c": 12.268}, "sites": [["Mg", "6c", 0, 0, 0.3714], ["Ni", "3a", 0, 0, 0], ["Zn", "9d", 0.5, 0, 0.5]], "relaxed_in": "r²SCAN", "starting_structure": "a calculated one from the Alexandria database"}, "values": {"filled_shells": {"Ni 3d": {"electrons_per_atom": 9.1, "centre_eV": -1.67, "lower_mark_eV": -2.6, "upper_mark_eV": -0.9}, "Zn 3d": {"electrons_per_atom": 10.0, "centre_eV": -7.65, "lower_mark_eV": -8.2, "upper_mark_eV": -7.2}}, "states_at_the_fermi_level_per_eV_per_atom": 0.29, "mean_states_per_eV_per_atom_in_ranges_from_the_fermi_level": {"−1.5 to 0 eV": 0.57, "−0.3 to 0 eV": 0.38, "0 to 0.3 eV": 0.22, "0 to 1.5 eV": 0.24}, "shares_at_the_fermi_level_percent": {"Ni 3d": 30, "Zn 3d": 1, "the rest": 69}, "states_at_the_fermi_level_per_eV_per_atom_of_its_element": {"Ni 3d": 0.53, "Zn 3d": 0.006}}, "ground_state": {"method": "r²SCAN", "program": "our DFT code", "energy_above_hull_meV_per_atom": 0, "magnetic_order": "none"}, "notes_on_the_results": {"notes": ["Within 1.5 eV of the Fermi level the density of states, per eV and atom and averaged over about 0.1 eV, is highest (1.94) at the lower end of that range. Within 1.5 eV of the Fermi level it is lowest (0.20) at +1.40 eV.", "The rest of the states lies in shells that aren't named, such as most elements' outer s, or in no orbital, as between the atoms. At the Fermi level it is so large that the named shells are a poor description. Most metals' empty p shells aren't projected on, so their neighbours' counts and shares take in part of that weight."]}, "run_times": {"this_property": ["Our DFT code, r²SCAN single point with density of states (6 atoms, 9×9×9 k-mesh, 16×16×16 k-mesh for the density of states): 10 s on 16 vCPUs (AMD EPYC)."]}}